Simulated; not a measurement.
{"material": "amorphous Zr₀.₆La₀.₄O₁.₁N₀.₄₇ on GaN", "family": "amorphous insulators on GaN and silicon carbide", "design": {"channel": "GaN", "host": "Zr", "guest": "La", "share": 0.4, "nitrogen": 0.3}, "what": "one periodic stack of amorphous Zr₀.₆La₀.₄O₁.₁N₀.₄₇ and GaN(0001), with two interfaces", "formula": "Ga120La16Zr24H18N142O48", "method": "Quenched from the melt with the learned potential PET-MAD, and partly relaxed in r²SCAN with the channel's inner planes held. The barriers use this stack's line-up, HSE06 edges for the channel, and dielectric-dependent PBE0 edges for the vibrating glass. The channel is two mirrored halves, whose backs are capped with hydrogen and face each other across a gap.", "check_against_measurements": {"summary": "Barriers for holes were compared with 18 photoemission values from three groups, mostly of simple oxides on GaN. A change of insulator within one group's values was 0.63 eV off, against 1.03 eV for predicting no change, but among the metal oxides alone it was hardly better than predicting no change. Barriers for electrons failed the same check (1.6 eV off, no better than no change), and oxynitrides, the interface's own dipole and the other properties are unchecked.", "properties": {"barrier for holes": {"bar": "missed, with an error in a change of 0.63 eV, where 0.5 was allowed and predicting no change gives 1.03", "least_change_taken_as_resolved": "0.65 eV"}}, "failed": {"barrier for electrons": "an error in a change of 1.63 eV, against a bar of 0.50 and 1.60 for predicting no change"}}, "known_limit": "Against 12 measured cases on GaN and SiC, ten of this method's conduction edges were within about 0.8 eV, as often high as low. MgO's was about 3 eV too low, and that of an oxide of Al and Ti 1.5 eV too high. So a change in the barrier for electrons between insulators was no better than predicting none.", "caveats": ["By our own rule, a cell is partly crystallised if its cations' strongest Bragg peak is over half a perfect crystal's. Glassy ones have 0.15 to 0.4 of it, and some lie between.", "The hybrid's gaps of these glasses can miss those of real films by about 2 eV either way. Silica's is 9.9 eV against a measured 8.9 (Afanas'ev and Stesmans, 2000), and MgO's barriers on GaN are 2.3 eV for holes and 0.1 for electrons, against a measured 1.2 and 2.8 (Supardan and colleagues, 2019)."], "against_photoemission": "This very pair wasn't compared. In the check's ZrO₂ on GaN, the insulator's conduction edge over the channel's valence edge is 0.32 eV below one group's measured value, and the barrier for holes is 0.75 eV above one group's measured value. Nitrogen moves the valence edge, and this design may miss by another amount.", "quench_ps": 13.8, "partly_crystallised": false, "strongest_bragg_peak_of_the_cations": 0.325, "barriers_ev": {"electrons": 1.522, "holes": -0.671}, "r2scan_gap_at_one_k_point_ev": 1.139, "largest_force_left_ev_angstrom": 0.04, "structure_from_learned_potential": {"lattice_angstrom": [[9.567, 5.524, 0.0], [-9.567, 5.524, 0.0], [0.0, 0.0, 47.443]], "sites_fractional": [["Ga", 0.004, 0.5037, 0.5893], ["Ga", 0.1689, 0.8384, 0.5902], ["Ga", 0.9913, 0.9973, 0.5953], ["Ga", 0.1683, 0.3354, 0.592], ["Ga", 0.3268, 0.6694, 0.5889], ["Ga", 0.3341, 0.1686, 0.5921], ["Ga", 0.498, 0.5071, 0.5941], ["Ga", 0.6618, 0.838, 0.5924], ["Ga", 0.5014, 0.0037, 0.5917], ["Ga", 0.6676, 0.336, 0.5907], ["Ga", 0.8341, 0.6702, 0.583], ["Ga", 0.8342, 0.1715, 0.5943], ["N", 0.1636, 0.6715, 0.5757], ["N", 0.3365, 0.0059, 0.5777], ["N", 0.163, 0.1625, 0.5799], ["N", 0.3329, 0.5027, 0.578], ["N", 0.498, 0.8362, 0.5778], ["N", 0.4986, 0.3387, 0.5791], ["N", 0.6654, 0.6713, 0.5785], ["N", 0.8305, 0.0018, 0.5794], ["N", 0.6692, 0.1702, 0.578], ["N", 0.8336, 0.5019, 0.5768], ["N", 0.9995, 0.839, 0.5775], ["N", 0.0021, 0.3349, 0.578], ["Ga", 0.1663, 0.6672, 0.5355], ["Ga", 0.3347, 0.0015, 0.5366], ["Ga", 0.166, 0.1656, 0.5376], ["Ga", 0.333, 0.4996, 0.5368], ["Ga", 0.5001, 0.8344, 0.5365], ["Ga", 0.4993, 0.3339, 0.5373], ["Ga", 0.6639, 0.667, 0.536], ["Ga", 0.8335, 0.0008, 0.5377], ["Ga", 0.6676, 0.1666, 0.537], ["Ga", 0.8333, 0.4984, 0.5352], ["Ga", 0.0022, 0.8368, 0.5358], ["Ga", 0.0001, 0.3324, 0.5369], ["N", 0.0, 0.5, 0.5232], ["N", 0.1667, 0.8333, 0.5232], ["N", 0.0, 0.0, 0.5232], ["N", 0.1667, 0.3333, 0.5232], ["N", 0.3333, 0.6667, 0.5232], ["N", 0.3333, 0.1667, 0.5232], ["N", 0.5, 0.5, 0.5232], ["N", 0.6667, 0.8333, 0.5232], ["N", 0.5, 0.0, 0.5232], ["N", 0.6667, 0.3333, 0.5232], ["N", 0.8333, 0.6667, 0.5232], ["N", 0.8333, 0.1667, 0.5232], ["Ga", 0.0, 0.5, 0.4819], ["Ga", 0.1667, 0.8333, 0.4819], ["Ga", 0.0, 0.0, 0.4819], ["Ga", 0.1667, 0.3333, 0.4819], ["Ga", 0.3333, 0.6667, 0.4819], ["Ga", 0.3333, 0.1667, 0.4819], ["Ga", 0.5, 0.5, 0.4819], ["Ga", 0.6667, 0.8333, 0.4819], ["Ga", 0.5, 0.0, 0.4819], ["Ga", 0.6667, 0.3333, 0.4819], ["Ga", 0.8333, 0.6667, 0.4819], ["Ga", 0.8333, 0.1667, 0.4819], ["N", 0.1667, 0.6667, 0.4684], ["N", 0.3333, 1.0, 0.4684], ["N", 0.1667, 0.1667, 0.4684], ["N", 0.3333, 0.5, 0.4684], ["N", 0.5, 0.8333, 0.4684], ["N", 0.5, 0.3333, 0.4684], ["N", 0.6667, 0.6667, 0.4684], ["N", 0.8333, 1.0, 0.4684], ["N", 0.6667, 0.1667, 0.4684], ["N", 0.8333, 0.5, 0.4684], ["N", 0.0, 0.8333, 0.4684], ["N", 1.0, 0.3333, 0.4684], ["Ga", 0.1667, 0.6667, 0.4272], ["Ga", 0.3333, 1.0, 0.4272], ["Ga", 0.1667, 0.1667, 0.4272], ["Ga", 0.3333, 0.5, 0.4272], ["Ga", 0.5, 0.8333, 0.4272], ["Ga", 0.5, 0.3333, 0.4272], ["Ga", 0.6667, 0.6667, 0.4272], ["Ga", 0.8333, 1.0, 0.4272], ["Ga", 0.6667, 0.1667, 0.4272], ["Ga", 0.8333, 0.5, 0.4272], ["Ga", 0.0, 0.8333, 0.4272], ["Ga", 1.0, 0.3333, 0.4272], ["N", 0.0, 0.5, 0.4137], ["N", 0.1667, 0.8333, 0.4137], ["N", 0.0, 0.0, 0.4137], ["N", 0.1667, 0.3333, 0.4137], ["N", 0.3333, 0.6667, 0.4137], ["N", 0.3333, 0.1667, 0.4137], ["N", 0.5, 0.5, 0.4137], ["N", 0.6667, 0.8333, 0.4137], ["N", 0.5, 0.0, 0.4137], ["N", 0.6667, 0.3333, 0.4137], ["N", 0.8333, 0.6667, 0.4137], ["N", 0.8333, 0.1667, 0.4137], ["Ga", 0.0, 0.5, 0.3724], ["Ga", 0.1667, 0.8333, 0.3724], ["Ga", 0.0, 0.0, 0.3724], ["Ga", 0.1667, 0.3333, 0.3724], ["Ga", 0.3333, 0.6667, 0.3724], ["Ga", 0.3333, 0.1667, 0.3724], ["Ga", 0.5, 0.5, 0.3724], ["Ga", 0.6667, 0.8333, 0.3724], ["Ga", 0.5, 0.0, 0.3724], ["Ga", 0.6667, 0.3333, 0.3724], ["Ga", 0.8333, 0.6667, 0.3724], ["Ga", 0.8333, 0.1667, 0.3724], ["N", 0.1667, 0.6667, 0.3589], ["N", 0.3333, 1.0, 0.3589], ["N", 0.1667, 0.1667, 0.3589], ["N", 0.3333, 0.5, 0.3589], ["N", 0.5, 0.8333, 0.3589], ["N", 0.5, 0.3333, 0.3589], ["N", 0.6667, 0.6667, 0.3589], ["N", 0.8333, 1.0, 0.3589], ["N", 0.6667, 0.1667, 0.3589], ["N", 0.8333, 0.5, 0.3589], ["N", 0.0, 0.8333, 0.3589], ["N", 1.0, 0.3333, 0.3589], ["H", 0.3333, 1.0, 0.3374], ["H", 0.1667, 0.1667, 0.3374], ["H", 0.3333, 0.5, 0.3374], ["H", 0.5, 0.8333, 0.3374], ["H", 0.6667, 0.6667, 0.3374], ["H", 0.6667, 0.1667, 0.3374], ["H", 0.8333, 0.5, 0.3374], ["H", 0.0, 0.8333, 0.3374], ["H", 1.0, 0.3333, 0.3374], ["Ga", 0.004, 0.4977, 0.9991], ["Ga", 0.1704, 0.8389, 0.9966], ["Ga", 0.9958, 0.0012, 0.9963], ["Ga", 0.1715, 0.3353, 0.0008], ["Ga", 0.332, 0.6656, 0.0118], ["Ga", 0.3349, 0.1675, 0.0026], ["Ga", 0.5042, 0.5039, 0.0007], ["Ga", 0.66, 0.8241, 0.9984], ["Ga", 0.5046, 0.004, 0.0006], ["Ga", 0.6679, 0.3364, 0.0075], ["Ga", 0.8317, 0.6684, 0.9952], ["Ga", 0.845, 0.1786, 0.0009], ["N", 0.1649, 0.67, 0.0135], ["N", 0.3356, 0.9998, 0.0137], ["N", 0.1643, 0.1634, 0.0133], ["N", 0.3386, 0.5012, 0.0156], ["N", 0.5007, 0.8358, 0.0146], ["N", 0.5014, 0.3365, 0.0152], ["N", 0.6717, 0.6669, 0.0136], ["N", 0.8273, 0.9992, 0.0119], ["N", 0.6714, 0.1703, 0.0138], ["N", 0.8376, 0.5043, 0.0117], ["N", 0.9999, 0.8338, 0.0104], ["N", 0.0083, 0.3394, 0.0153], ["Ga", 0.163, 0.6676, 0.0556], ["Ga", 0.3328, 0.9989, 0.0547], ["Ga", 0.1648, 0.1649, 0.0545], ["Ga", 0.3338, 0.4969, 0.0567], ["Ga", 0.5039, 0.8367, 0.0561], ["Ga", 0.4989, 0.3337, 0.0563], ["Ga", 0.6685, 0.6673, 0.0544], ["Ga", 0.8333, 0.9995, 0.0537], ["Ga", 0.6676, 0.1658, 0.0557], ["Ga", 0.8359, 0.5036, 0.0547], ["Ga", 0.9997, 0.8339, 0.0528], ["Ga", 0.0011, 0.3342, 0.0555], ["N", 0.0, 0.5, 0.0682], ["N", 0.1667, 0.8333, 0.0682], ["N", 0.0, 0.0, 0.0682], ["N", 0.1667, 0.3333, 0.0682], ["N", 0.3333, 0.6667, 0.0682], ["N", 0.3333, 0.1667, 0.0682], ["N", 0.5, 0.5, 0.0682], ["N", 0.6667, 0.8333, 0.0682], ["N", 0.5, 0.0, 0.0682], ["N", 0.6667, 0.3333, 0.0682], ["N", 0.8333, 0.6667, 0.0682], ["N", 0.8333, 0.1667, 0.0682], ["Ga", 0.0, 0.5, 0.1095], ["Ga", 0.1667, 0.8333, 0.1095], ["Ga", 0.0, 0.0, 0.1095], ["Ga", 0.1667, 0.3333, 0.1095], ["Ga", 0.3333, 0.6667, 0.1095], ["Ga", 0.3333, 0.1667, 0.1095], ["Ga", 0.5, 0.5, 0.1095], ["Ga", 0.6667, 0.8333, 0.1095], ["Ga", 0.5, 0.0, 0.1095], ["Ga", 0.6667, 0.3333, 0.1095], ["Ga", 0.8333, 0.6667, 0.1095], ["Ga", 0.8333, 0.1667, 0.1095], ["N", 0.1667, 0.6667, 0.123], ["N", 0.3333, 1.0, 0.123], ["N", 0.1667, 0.1667, 0.123], ["N", 0.3333, 0.5, 0.123], ["N", 0.5, 0.8333, 0.123], ["N", 0.5, 0.3333, 0.123], ["N", 0.6667, 0.6667, 0.123], ["N", 0.8333, 1.0, 0.123], ["N", 0.6667, 0.1667, 0.123], ["N", 0.8333, 0.5, 0.123], ["N", 0.0, 0.8333, 0.123], ["N", 1.0, 0.3333, 0.123], ["Ga", 0.1667, 0.6667, 0.1642], ["Ga", 0.3333, 1.0, 0.1642], ["Ga", 0.1667, 0.1667, 0.1642], ["Ga", 0.3333, 0.5, 0.1642], ["Ga", 0.5, 0.8333, 0.1642], ["Ga", 0.5, 0.3333, 0.1642], ["Ga", 0.6667, 0.6667, 0.1642], ["Ga", 0.8333, 1.0, 0.1642], ["Ga", 0.6667, 0.1667, 0.1642], ["Ga", 0.8333, 0.5, 0.1642], ["Ga", 0.0, 0.8333, 0.1642], ["Ga", 1.0, 0.3333, 0.1642], ["N", 0.0, 0.5, 0.1777], ["N", 0.1667, 0.8333, 0.1777], ["N", 0.0, 0.0, 0.1777], ["N", 0.1667, 0.3333, 0.1777], ["N", 0.3333, 0.6667, 0.1777], ["N", 0.3333, 0.1667, 0.1777], ["N", 0.5, 0.5, 0.1777], ["N", 0.6667, 0.8333, 0.1777], ["N", 0.5, 0.0, 0.1777], ["N", 0.6667, 0.3333, 0.1777], ["N", 0.8333, 0.6667, 0.1777], ["N", 0.8333, 0.1667, 0.1777], ["Ga", 0.0, 0.5, 0.219], ["Ga", 0.1667, 0.8333, 0.219], ["Ga", 0.0, 0.0, 0.219], ["Ga", 0.1667, 0.3333, 0.219], ["Ga", 0.3333, 0.6667, 0.219], ["Ga", 0.3333, 0.1667, 0.219], ["Ga", 0.5, 0.5, 0.219], ["Ga", 0.6667, 0.8333, 0.219], ["Ga", 0.5, 0.0, 0.219], ["Ga", 0.6667, 0.3333, 0.219], ["Ga", 0.8333, 0.6667, 0.219], ["Ga", 0.8333, 0.1667, 0.219], ["N", 0.1667, 0.6667, 0.2325], ["N", 0.3333, 1.0, 0.2325], ["N", 0.1667, 0.1667, 0.2325], ["N", 0.3333, 0.5, 0.2325], ["N", 0.5, 0.8333, 0.2325], ["N", 0.5, 0.3333, 0.2325], ["N", 0.6667, 0.6667, 0.2325], ["N", 0.8333, 1.0, 0.2325], ["N", 0.6667, 0.1667, 0.2325], ["N", 0.8333, 0.5, 0.2325], ["N", 0.0, 0.8333, 0.2325], ["N", 1.0, 0.3333, 0.2325], ["H", 0.3333, 1.0, 0.254], ["H", 0.1667, 0.1667, 0.254], ["H", 0.3333, 0.5, 0.254], ["H", 0.5, 0.8333, 0.254], ["H", 0.6667, 0.6667, 0.254], ["H", 0.6667, 0.1667, 0.254], ["H", 0.8333, 0.5, 0.254], ["H", 0.0, 0.8333, 0.254], ["H", 1.0, 0.3333, 0.254], ["La", 0.9471, 0.6951, 0.7165], ["O", 0.2754, 0.6964, 0.6792], ["O", 0.3916, 0.2604, 0.776], ["O", 0.0778, 0.1821, 0.785], ["O", 0.4093, 0.9104, 0.9094], ["La", 0.9839, 0.4399, 0.7637], ["Zr", 0.3725, 0.2877, 0.8781], ["N", 0.0831, 0.4501, 0.867], ["O", 0.7716, 0.5307, 0.8344], ["O", 0.7525, 0.3529, 0.7479], ["O", 0.5425, 0.5675, 0.7975], ["O", 0.7546, 0.71, 0.6816], ["Zr", 0.3498, 0.3286, 0.9386], ["O", 0.6588, 0.2403, 0.807], ["O", 0.3015, 0.9892, 0.7977], ["Zr", 0.2992, 0.5261, 0.8846], ["Zr", 0.4373, 0.6866, 0.6551], ["O", 0.9386, 0.6438, 0.7717], ["O", 0.0769, 0.5932, 0.7252], ["O", 0.4891, 0.0308, 0.7594], ["N", 0.3807, 0.6829, 0.853], ["O", 0.6547, 0.5206, 0.7315], ["Zr", 0.6366, 0.6505, 0.9312], ["Zr", 0.5149, 0.0379, 0.8055], ["N", 0.2625, 0.3438, 0.851], ["Zr", 0.536, 0.1842, 0.6516], ["O", 0.1923, 0.3246, 0.631], ["O", 0.7702, 0.824, 0.9065], ["O", 0.3726, 0.1846, 0.9645], ["O", 0.6825, 0.2335, 0.6833], ["O", 0.1064, 0.8465, 0.6833], ["La", 0.7615, 0.0136, 0.9409], ["Zr", 0.0875, 0.8142, 0.7924], ["Zr", 0.0186, 0.1989, 0.657], ["O", 0.9245, 0.168, 0.9071], ["La", 0.883, 0.7554, 0.852], ["O", 0.9759, 0.4426, 0.8116], ["Zr", 0.1656, 0.5875, 0.8306], ["N", 0.3055, 0.1221, 0.9091], ["O", 0.5113, 0.9925, 0.8473], ["La", 0.6814, 0.4686, 0.7876], ["N", 0.1653, 0.854, 0.629], ["La", 0.59, 0.9069, 0.7427], ["N", 0.1969, 0.8468, 0.9565], ["N", 0.5505, 0.3976, 0.679], ["La", 0.0454, 0.0069, 0.9115], ["N", 0.2901, 0.6028, 0.7962], ["O", 0.4918, 0.658, 0.7405], ["La", 0.2923, 0.9306, 0.8673], ["La", 0.3277, 0.4457, 0.7699], ["La", 0.8127, 0.3414, 0.8447], ["N", 0.9682, 0.9785, 0.6369], ["La", 0.2158, 0.1522, 0.8176], ["O", 0.819, 0.0081, 0.7532], ["Zr", 0.3627, 0.0227, 0.9391], ["O", 0.8146, 0.6524, 0.9554], ["N", 0.368, 0.5139, 0.6856], ["O", 0.1929, 0.5628, 0.9186], ["N", 0.1193, 0.7496, 0.831], ["La", 0.0116, 0.6579, 0.9305], ["O", 0.0091, 0.5185, 0.628], ["Zr", 0.7007, 0.5312, 0.6537], ["Zr", 0.4929, 0.706, 0.8139], ["Zr", 0.5588, 0.6052, 0.7072], ["O", 0.8789, 0.2198, 0.9628], ["Zr", 0.3598, 0.3614, 0.659], ["O", 0.0248, 0.5016, 0.9608], ["Zr", 0.7775, 0.8877, 0.6636], ["N", 0.589, 0.9049, 0.7944], ["O", 0.3013, 0.6783, 0.6271], ["N", 0.6812, 0.3529, 0.6308], ["Zr", 0.1764, 0.5031, 0.7041], ["O", 0.4771, 0.6873, 0.9094], ["N", 0.1998, 0.3111, 0.9066], ["O", 0.8889, 0.0443, 0.6892], ["O", 0.1361, 0.9515, 0.7514], ["N", 0.8866, 0.5577, 0.6732], ["O", 0.5068, 0.4915, 0.9622], ["O", 0.0441, 0.8037, 0.8925], ["Zr", 0.6307, 0.3301, 0.715], ["N", 0.4972, 0.455, 0.9053], ["Zr", 0.3435, 0.0855, 0.7549], ["O", 0.5214, 0.0042, 0.9617], ["La", 0.3763, 0.7337, 0.9457], ["O", 0.8684, 0.1606, 0.8434], ["N", 0.2042, 0.3574, 0.9624], ["Zr", 0.0665, 0.353, 0.9353], ["O", 0.6325, 0.8308, 0.6321], ["O", 0.0534, 0.052, 0.8619], ["N", 0.0222, 0.3587, 0.6803], ["O", 0.9675, 0.0051, 0.9582], ["La", 0.8444, 0.0141, 0.8047], ["Zr", 0.1479, 0.9927, 0.6545], ["O", 0.3874, 0.1596, 0.8493], ["Zr", 0.0491, 0.2435, 0.8682], ["N", 0.14, 0.3761, 0.7383], ["La", 0.0353, 0.1286, 0.7345], ["O", 0.5113, 0.0257, 0.6306], ["O", 0.9806, 0.894, 0.8096], ["N", 0.8636, 0.1974, 0.6334], ["O", 0.4366, 0.1774, 0.7182], ["N", 0.5073, 0.5346, 0.6341], ["O", 0.6979, 0.8112, 0.8396], ["La", 0.5942, 0.8689, 0.8749], ["O", 0.1868, 0.1774, 0.6781], ["Zr", 0.1227, 0.692, 0.6538], ["Zr", 0.8687, 0.3659, 0.6568], ["O", 0.3471, 0.1691, 0.6351], ["O", 0.5836, 0.7987, 0.6881], ["N", 0.6125, 0.7828, 0.9599]]}, "structure_after_r2scan": {"lattice_angstrom": [[9.567, 5.524, 0.0], [-9.567, 5.524, 0.0], [0.0, 0.0, 47.443]], "sites_fractional": [["Ga", 0.0037, 0.5019, 0.5895], ["Ga", 0.1693, 0.8357, 0.5906], ["Ga", 0.9912, 0.9949, 0.5952], ["Ga", 0.1688, 0.3335, 0.5917], ["Ga", 0.3269, 0.6665, 0.5889], ["Ga", 0.3338, 0.1661, 0.5924], ["Ga", 0.4991, 0.5044, 0.5938], ["Ga", 0.6621, 0.836, 0.5926], ["Ga", 0.5012, 0.0014, 0.5918], ["Ga", 0.6667, 0.3331, 0.591], ["Ga", 0.8353, 0.6693, 0.5828], ["Ga", 0.835, 0.1695, 0.5944], ["N", 0.1638, 0.6693, 0.5756], ["N", 0.3364, 0.0036, 0.5776], ["N", 0.1632, 0.1607, 0.5795], ["N", 0.3336, 0.5008, 0.5777], ["N", 0.4979, 0.834, 0.5777], ["N", 0.4984, 0.3358, 0.5787], ["N", 0.6666, 0.6704, 0.5781], ["N", 0.8304, 0.9997, 0.5792], ["N", 0.6692, 0.1679, 0.5779], ["N", 0.8332, 0.5002, 0.5768], ["N", 0.0008, 0.8377, 0.5773], ["N", 0.0028, 0.3339, 0.5778], ["Ga", 0.1664, 0.6672, 0.5357], ["Ga", 0.3347, 0.0014, 0.5369], ["Ga", 0.1661, 0.1653, 0.5379], ["Ga", 0.333, 0.4993, 0.5369], ["Ga", 0.5, 0.8342, 0.5368], ["Ga", 0.4991, 0.3334, 0.5375], ["Ga", 0.6639, 0.6672, 0.5363], ["Ga", 0.8335, 0.0006, 0.5379], ["Ga", 0.6676, 0.1663, 0.5372], ["Ga", 0.8332, 0.4979, 0.5355], ["Ga", 0.0026, 0.837, 0.536], ["Ga", 0.0003, 0.3323, 0.5371], ["N", 0.0, 0.5, 0.5232], ["N", 0.1667, 0.8333, 0.5232], ["N", 0.0, 0.0, 0.5232], ["N", 0.1667, 0.3333, 0.5232], ["N", 0.3333, 0.6667, 0.5232], ["N", 0.3333, 0.1667, 0.5232], ["N", 0.5, 0.5, 0.5232], ["N", 0.6667, 0.8333, 0.5232], ["N", 0.5, 0.0, 0.5232], ["N", 0.6667, 0.3333, 0.5232], ["N", 0.8333, 0.6667, 0.5232], ["N", 0.8333, 0.1667, 0.5232], ["Ga", 0.0, 0.5, 0.4819], ["Ga", 0.1667, 0.8333, 0.4819], ["Ga", 0.0, 0.0, 0.4819], ["Ga", 0.1667, 0.3333, 0.4819], ["Ga", 0.3333, 0.6667, 0.4819], ["Ga", 0.3333, 0.1667, 0.4819], ["Ga", 0.5, 0.5, 0.4819], ["Ga", 0.6667, 0.8333, 0.4819], ["Ga", 0.5, 0.0, 0.4819], ["Ga", 0.6667, 0.3333, 0.4819], ["Ga", 0.8333, 0.6667, 0.4819], ["Ga", 0.8333, 0.1667, 0.4819], ["N", 0.1667, 0.6667, 0.4684], ["N", 0.3333, 1.0, 0.4684], ["N", 0.1667, 0.1667, 0.4684], ["N", 0.3333, 0.5, 0.4684], ["N", 0.5, 0.8333, 0.4684], ["N", 0.5, 0.3333, 0.4684], ["N", 0.6667, 0.6667, 0.4684], ["N", 0.8333, 1.0, 0.4684], ["N", 0.6667, 0.1667, 0.4684], ["N", 0.8333, 0.5, 0.4684], ["N", 0.0, 0.8333, 0.4684], ["N", 1.0, 0.3333, 0.4684], ["Ga", 0.1667, 0.6667, 0.4272], ["Ga", 0.3333, 1.0, 0.4272], ["Ga", 0.1667, 0.1667, 0.4272], ["Ga", 0.3333, 0.5, 0.4272], ["Ga", 0.5, 0.8333, 0.4272], ["Ga", 0.5, 0.3333, 0.4272], ["Ga", 0.6667, 0.6667, 0.4272], ["Ga", 0.8333, 1.0, 0.4272], ["Ga", 0.6667, 0.1667, 0.4272], ["Ga", 0.8333, 0.5, 0.4272], ["Ga", 0.0, 0.8333, 0.4272], ["Ga", 1.0, 0.3333, 0.4272], ["N", 0.0, 0.5, 0.4137], ["N", 0.1667, 0.8333, 0.4137], ["N", 0.0, 0.0, 0.4137], ["N", 0.1667, 0.3333, 0.4137], ["N", 0.3333, 0.6667, 0.4137], ["N", 0.3333, 0.1667, 0.4137], ["N", 0.5, 0.5, 0.4137], ["N", 0.6667, 0.8333, 0.4137], ["N", 0.5, 0.0, 0.4137], ["N", 0.6667, 0.3333, 0.4137], ["N", 0.8333, 0.6667, 0.4137], ["N", 0.8333, 0.1667, 0.4137], ["Ga", 0.0, 0.5, 0.3724], ["Ga", 0.1667, 0.8333, 0.3724], ["Ga", 0.0, 0.0, 0.3724], ["Ga", 0.1667, 0.3333, 0.3724], ["Ga", 0.3333, 0.6667, 0.3724], ["Ga", 0.3333, 0.1667, 0.3724], ["Ga", 0.5, 0.5, 0.3724], ["Ga", 0.6667, 0.8333, 0.3724], ["Ga", 0.5, 0.0, 0.3724], ["Ga", 0.6667, 0.3333, 0.3724], ["Ga", 0.8333, 0.6667, 0.3724], ["Ga", 0.8333, 0.1667, 0.3724], ["N", 0.1667, 0.6667, 0.3589], ["N", 0.3333, 1.0, 0.3589], ["N", 0.1667, 0.1667, 0.3589], ["N", 0.3333, 0.5, 0.3589], ["N", 0.5, 0.8333, 0.3589], ["N", 0.5, 0.3333, 0.3589], ["N", 0.6667, 0.6667, 0.3589], ["N", 0.8333, 1.0, 0.3589], ["N", 0.6667, 0.1667, 0.3589], ["N", 0.8333, 0.5, 0.3589], ["N", 0.0, 0.8333, 0.3589], ["N", 1.0, 0.3333, 0.3589], ["H", 0.3333, 1.0, 0.3374], ["H", 0.1667, 0.1667, 0.3374], ["H", 0.3333, 0.5, 0.3374], ["H", 0.5, 0.8333, 0.3374], ["H", 0.6667, 0.6667, 0.3374], ["H", 0.6667, 0.1667, 0.3374], ["H", 0.8333, 0.5, 0.3374], ["H", 0.0, 0.8333, 0.3374], ["H", 1.0, 0.3333, 0.3374], ["Ga", 0.0014, 0.4935, 0.999], ["Ga", 0.1684, 0.8344, 0.9959], ["Ga", 0.9934, 0.9976, 0.996], ["Ga", 0.1705, 0.3334, 0.0002], ["Ga", 0.3318, 0.6639, 0.0112], ["Ga", 0.3333, 0.1636, 0.0021], ["Ga", 0.5024, 0.5011, 0.0003], ["Ga", 0.6563, 0.8187, 0.9975], ["Ga", 0.5032, 0.0011, 0.9999], ["Ga", 0.6662, 0.3339, 0.0066], ["Ga", 0.8296, 0.6651, 0.9949], ["Ga", 0.8426, 0.1738, 0.0002], ["N", 0.1636, 0.6659, 0.0135], ["N", 0.3342, 0.9963, 0.0136], ["N", 0.1633, 0.1608, 0.0131], ["N", 0.3379, 0.4995, 0.0156], ["N", 0.4997, 0.8341, 0.0147], ["N", 0.4996, 0.3333, 0.015], ["N", 0.6699, 0.6636, 0.0135], ["N", 0.8254, 0.9954, 0.0119], ["N", 0.6703, 0.1683, 0.0136], ["N", 0.8359, 0.5017, 0.0121], ["N", 0.9985, 0.8308, 0.0104], ["N", 0.006, 0.335, 0.0151], ["Ga", 0.163, 0.6674, 0.0552], ["Ga", 0.3327, 0.9984, 0.0543], ["Ga", 0.1645, 0.1645, 0.0541], ["Ga", 0.3337, 0.4968, 0.0563], ["Ga", 0.5037, 0.8365, 0.0557], ["Ga", 0.4987, 0.3334, 0.0558], ["Ga", 0.6683, 0.667, 0.0541], ["Ga", 0.8327, 0.9989, 0.0533], ["Ga", 0.6676, 0.1656, 0.0552], ["Ga", 0.8353, 0.5031, 0.0543], ["Ga", 0.9994, 0.8335, 0.0524], ["Ga", 0.0009, 0.3336, 0.0551], ["N", 0.0, 0.5, 0.0682], ["N", 0.1667, 0.8333, 0.0682], ["N", 0.0, 0.0, 0.0682], ["N", 0.1667, 0.3333, 0.0682], ["N", 0.3333, 0.6667, 0.0682], ["N", 0.3333, 0.1667, 0.0682], ["N", 0.5, 0.5, 0.0682], ["N", 0.6667, 0.8333, 0.0682], ["N", 0.5, 0.0, 0.0682], ["N", 0.6667, 0.3333, 0.0682], ["N", 0.8333, 0.6667, 0.0682], ["N", 0.8333, 0.1667, 0.0682], ["Ga", 0.0, 0.5, 0.1095], ["Ga", 0.1667, 0.8333, 0.1095], ["Ga", 0.0, 0.0, 0.1095], ["Ga", 0.1667, 0.3333, 0.1095], ["Ga", 0.3333, 0.6667, 0.1095], ["Ga", 0.3333, 0.1667, 0.1095], ["Ga", 0.5, 0.5, 0.1095], ["Ga", 0.6667, 0.8333, 0.1095], ["Ga", 0.5, 0.0, 0.1095], ["Ga", 0.6667, 0.3333, 0.1095], ["Ga", 0.8333, 0.6667, 0.1095], ["Ga", 0.8333, 0.1667, 0.1095], ["N", 0.1667, 0.6667, 0.123], ["N", 0.3333, 1.0, 0.123], ["N", 0.1667, 0.1667, 0.123], ["N", 0.3333, 0.5, 0.123], ["N", 0.5, 0.8333, 0.123], ["N", 0.5, 0.3333, 0.123], ["N", 0.6667, 0.6667, 0.123], ["N", 0.8333, 1.0, 0.123], ["N", 0.6667, 0.1667, 0.123], ["N", 0.8333, 0.5, 0.123], ["N", 0.0, 0.8333, 0.123], ["N", 1.0, 0.3333, 0.123], ["Ga", 0.1667, 0.6667, 0.1642], ["Ga", 0.3333, 1.0, 0.1642], ["Ga", 0.1667, 0.1667, 0.1642], ["Ga", 0.3333, 0.5, 0.1642], ["Ga", 0.5, 0.8333, 0.1642], ["Ga", 0.5, 0.3333, 0.1642], ["Ga", 0.6667, 0.6667, 0.1642], ["Ga", 0.8333, 1.0, 0.1642], ["Ga", 0.6667, 0.1667, 0.1642], ["Ga", 0.8333, 0.5, 0.1642], ["Ga", 0.0, 0.8333, 0.1642], ["Ga", 1.0, 0.3333, 0.1642], ["N", 0.0, 0.5, 0.1777], ["N", 0.1667, 0.8333, 0.1777], ["N", 0.0, 0.0, 0.1777], ["N", 0.1667, 0.3333, 0.1777], ["N", 0.3333, 0.6667, 0.1777], ["N", 0.3333, 0.1667, 0.1777], ["N", 0.5, 0.5, 0.1777], ["N", 0.6667, 0.8333, 0.1777], ["N", 0.5, 0.0, 0.1777], ["N", 0.6667, 0.3333, 0.1777], ["N", 0.8333, 0.6667, 0.1777], ["N", 0.8333, 0.1667, 0.1777], ["Ga", 0.0, 0.5, 0.219], ["Ga", 0.1667, 0.8333, 0.219], ["Ga", 0.0, 0.0, 0.219], ["Ga", 0.1667, 0.3333, 0.219], ["Ga", 0.3333, 0.6667, 0.219], ["Ga", 0.3333, 0.1667, 0.219], ["Ga", 0.5, 0.5, 0.219], ["Ga", 0.6667, 0.8333, 0.219], ["Ga", 0.5, 0.0, 0.219], ["Ga", 0.6667, 0.3333, 0.219], ["Ga", 0.8333, 0.6667, 0.219], ["Ga", 0.8333, 0.1667, 0.219], ["N", 0.1667, 0.6667, 0.2325], ["N", 0.3333, 1.0, 0.2325], ["N", 0.1667, 0.1667, 0.2325], ["N", 0.3333, 0.5, 0.2325], ["N", 0.5, 0.8333, 0.2325], ["N", 0.5, 0.3333, 0.2325], ["N", 0.6667, 0.6667, 0.2325], ["N", 0.8333, 1.0, 0.2325], ["N", 0.6667, 0.1667, 0.2325], ["N", 0.8333, 0.5, 0.2325], ["N", 0.0, 0.8333, 0.2325], ["N", 1.0, 0.3333, 0.2325], ["H", 0.3333, 1.0, 0.254], ["H", 0.1667, 0.1667, 0.254], ["H", 0.3333, 0.5, 0.254], ["H", 0.5, 0.8333, 0.254], ["H", 0.6667, 0.6667, 0.254], ["H", 0.6667, 0.1667, 0.254], ["H", 0.8333, 0.5, 0.254], ["H", 0.0, 0.8333, 0.254], ["H", 1.0, 0.3333, 0.254], ["La", 0.9451, 0.6848, 0.7183], ["O", 0.2784, 0.6975, 0.6789], ["O", 0.3746, 0.2444, 0.7742], ["O", 0.0637, 0.1726, 0.7852], ["O", 0.4033, 0.8942, 0.9095], ["La", 0.981, 0.4223, 0.7626], ["Zr", 0.3625, 0.2721, 0.8789], ["N", 0.0708, 0.4341, 0.8654], ["O", 0.7672, 0.5213, 0.8334], ["O", 0.7525, 0.3455, 0.7465], ["O", 0.538, 0.5592, 0.796], ["O", 0.755, 0.7058, 0.6811], ["Zr", 0.346, 0.3167, 0.9388], ["O", 0.6485, 0.2274, 0.8061], ["O", 0.2923, 0.9789, 0.7965], ["Zr", 0.2802, 0.5098, 0.8818], ["Zr", 0.4357, 0.6871, 0.6552], ["O", 0.9342, 0.634, 0.7705], ["O", 0.0802, 0.5861, 0.7251], ["O", 0.4814, 0.0205, 0.7586], ["N", 0.3667, 0.6691, 0.8521], ["O", 0.6549, 0.516, 0.7308], ["Zr", 0.6268, 0.6343, 0.9304], ["Zr", 0.504, 0.026, 0.8049], ["N", 0.256, 0.3359, 0.8525], ["Zr", 0.5331, 0.1781, 0.652], ["O", 0.1929, 0.32, 0.63], ["O", 0.7588, 0.8091, 0.9066], ["O", 0.3693, 0.1729, 0.9643], ["O", 0.681, 0.2272, 0.6831], ["O", 0.1013, 0.8379, 0.6832], ["La", 0.7497, 0.0008, 0.94], ["Zr", 0.0806, 0.8043, 0.7918], ["Zr", 0.0206, 0.1968, 0.657], ["O", 0.9168, 0.1567, 0.9069], ["La", 0.877, 0.7444, 0.8512], ["O", 0.966, 0.4325, 0.8101], ["Zr", 0.1549, 0.5749, 0.8288], ["N", 0.2954, 0.1015, 0.9089], ["O", 0.5014, 0.9791, 0.8466], ["La", 0.6833, 0.4627, 0.7873], ["N", 0.1615, 0.8455, 0.6292], ["La", 0.5808, 0.8941, 0.7425], ["N", 0.1912, 0.8334, 0.9562], ["N", 0.5485, 0.392, 0.6785], ["La", 0.0363, 0.9932, 0.9112], ["N", 0.28, 0.5871, 0.7951], ["O", 0.4835, 0.6455, 0.7389], ["La", 0.2821, 0.9157, 0.8667], ["La", 0.3277, 0.437, 0.7678], ["La", 0.806, 0.3306, 0.844], ["N", 0.9671, 0.9726, 0.6361], ["La", 0.2072, 0.1447, 0.8169], ["O", 0.8102, 0.997, 0.7531], ["Zr", 0.357, 0.0095, 0.9385], ["O", 0.8091, 0.6429, 0.9557], ["N", 0.3697, 0.513, 0.684], ["O", 0.175, 0.5445, 0.9178], ["N", 0.1117, 0.7386, 0.8301], ["La", 0.0024, 0.6447, 0.93], ["O", 0.0023, 0.5155, 0.6276], ["Zr", 0.6999, 0.5257, 0.6534], ["Zr", 0.483, 0.6927, 0.813], ["Zr", 0.5599, 0.6004, 0.7061], ["O", 0.8735, 0.2077, 0.9624], ["Zr", 0.36, 0.358, 0.6582], ["O", 0.0145, 0.4897, 0.9611], ["Zr", 0.7775, 0.8847, 0.6638], ["N", 0.5762, 0.89, 0.7938], ["O", 0.2978, 0.667, 0.6267], ["N", 0.6788, 0.3454, 0.6307], ["Zr", 0.1793, 0.4973, 0.7039], ["O", 0.463, 0.6602, 0.9089], ["N", 0.1922, 0.2909, 0.9072], ["O", 0.8941, 0.0416, 0.6887], ["O", 0.1254, 0.9364, 0.7494], ["N", 0.8853, 0.5507, 0.6729], ["O", 0.502, 0.4813, 0.9625], ["O", 0.0324, 0.7879, 0.8921], ["Zr", 0.6268, 0.3234, 0.7148], ["N", 0.5013, 0.4318, 0.9068], ["Zr", 0.3346, 0.0721, 0.7533], ["O", 0.5211, 0.0007, 0.9614], ["La", 0.364, 0.7162, 0.9441], ["O", 0.8568, 0.1462, 0.8435], ["N", 0.2064, 0.3591, 0.9624], ["Zr", 0.0605, 0.3395, 0.9354], ["O", 0.6329, 0.8282, 0.6317], ["O", 0.043, 0.0393, 0.8609], ["N", 0.0289, 0.3623, 0.6781], ["O", 0.9624, 0.9975, 0.9583], ["La", 0.8313, 0.9988, 0.8047], ["Zr", 0.1453, 0.9852, 0.6549], ["O", 0.3728, 0.1459, 0.8492], ["Zr", 0.0348, 0.2266, 0.8682], ["N", 0.1374, 0.3619, 0.7362], ["La", 0.0281, 0.112, 0.7355], ["O", 0.5089, 0.0207, 0.6304], ["O", 0.9707, 0.8813, 0.8084], ["N", 0.8649, 0.192, 0.6332], ["O", 0.4317, 0.169, 0.7173], ["N", 0.5124, 0.5297, 0.6333], ["O", 0.685, 0.7946, 0.8391], ["La", 0.5818, 0.851, 0.8741], ["O", 0.1894, 0.1728, 0.6767], ["Zr", 0.117, 0.6838, 0.6548], ["Zr", 0.8658, 0.3596, 0.6571], ["O", 0.3468, 0.1643, 0.6338], ["O", 0.5858, 0.7966, 0.6881], ["N", 0.6038, 0.7728, 0.9596]]}, "definitions": "The barrier for holes is the channel's valence edge less the insulator's, and that for electrons is the insulator's conduction edge less the channel's. By our own rule, the glass's valence edge passes over one filled level for every 20 anions, which in oxides usually puts it 0.2 to 0.7 eV under the highest, and with nitrogen can put it further. Its conduction edge passes over up to as many empty levels that are spread over fewer than ten atoms.", "run_times": ["r²SCAN and HSE06 on the channel's crystal (4 atoms): 11 s on 16 vCPUs (Intel Xeon).", "melt, quench and vibrations of the glass with PET-MAD, 6 runs (98 atoms): 1,452 to 1,570 s each on 4 vCPUs (AMD EPYC).", "r²SCAN relaxation of the glass in the DFT code, 6 runs (98 atoms): 128 to 1,403 s each on 16 vCPUs (AMD EPYC, Intel Xeon).", "levels of the glass in the DFT code, once with HSE06 and twice with dielectric-dependent PBE0, 6 runs (98 atoms): 231 to 624 s each on 16 vCPUs (AMD EPYC, Intel Xeon).", "melt and quench of the insulator on the channel with PET-MAD, 10 runs (278 atoms): 641 to 1,676 s each on 16 vCPUs (AMD EPYC, Intel Xeon).", "r²SCAN relaxation of the stack in the DFT code, 10 runs (368 atoms): 458 to 799 s each on 16 vCPUs (AMD EPYC, Intel Xeon)."]}